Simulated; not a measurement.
{"property": "capture of carriers at a defect's level", "host": "β-Ga₂O₃", "formula": "Ga2O3", "space_group": "C2/m", "defect": "Fe on a site of Ga next to S on a site of O", "symbol": "Fe_Ga–S_O", "level": "(+3/+2)", "lies_on": "site 1 of O's 3 kinds (3 Ga at a mean 1.91 Å in the crystal) and site 2 of Ga's 2 kinds (6 O at a mean 2.00 Å in the crystal)", "series": ["Capture at the levels of Fe_Ga–S_O in β-Ga₂O₃", "Capture at the (+3/+2) level of Fe_Ga in β-Ga₂O₃, alone and with a neighbouring defect", "Capture at the (+3/+2) level of S_O in β-Ga₂O₃, alone and with a neighbouring defect"], "method": "Every value is calculated by DFT, and not measured, in our plane-wave PAW DFT code. Each is under its method's name: the screened hybrid HSE06; DD-r²SCAN, which is r²SCAN with a share of 1/ε∞ = 0.265 of unscreened exact exchange; the middle-range hybrid HISS; or plain r²SCAN, whose gap is too narrow. The cell has 170 sites, on r²SCAN's lattice, with one mean-value k-point and smooth cutoffs centred on 510 eV (HSE06 and HISS) and 540 eV (DD-r²SCAN and r²SCAN). Each charge's start came from a search of many sites, shapes and spins in r²SCAN and HSE06, on an earlier build. HSE06 relaxed those starts. To find two states that a downhill path joins, one charge's structure is then given the other charge and relaxed. Each method relaxed both states at those spins, and followed each along the line through the minima, with closed shells kept unpolarised. Lower electronic states were searched for at both minima's structures, and not at the other points. The points take a looser SCF tolerance than the default, which moved a test's energy by under 0.2 meV. Where the carrier leaves its orbital on the defect, the difference of the two curves is extended as a straight line. Levels have Kumagai and Oba's correction (Phys. Rev. B 89, 195205), and count from that method's own band edges. The ions beyond the cell are added, as a second vibration that a point charge displaces, to the relaxation energies, Huang–Rhys factors, light, barriers and cross-sections. Cross-sections follow Alkauskas, Yan and Van de Walle (Phys. Rev. B 90, 075202), on each method's anharmonic curves. All take HSE06's electron–phonon coupling with the bands within 26 meV of the edge, uncorrected for the cell's charge, and a point charge's Sommerfeld factor at HSE06's harmonic mean mass. That analysis is by our own code. There is no spin–orbit coupling, dispersion term, vibrational entropy or narrowing of the gap by vibrations.", "lab_check": {"result": "This kind missed most of the marks that were set before it was compared with measurements. Only its levels passed. The figures are HSE06's, mostly for Si, Ge and GaN, and no gate oxide or silicon nitride was checked.", "levels": "Passed in HSE06 and DD-r²SCAN, and missed in the other two. 55 of 57 were found, and missed by 0.13 eV on average (10% of the gap), and by up to 0.67. DD-r²SCAN's missed by 0.13, HISS's by 0.18 and r²SCAN's by 0.28. Differences within a host missed by 0.14 eV, which is 90% of their mean size, though those over 0.2 eV had the right sign in 93% of pairs. The only three in oxides (Ga₂O₃ and ZnO) were all about 0.4 eV too shallow (34 to 71% of their depth). HSE06's gaps of GaN and AlN are 8% too narrow, and the other hybrids' 5 to 16% too wide. Oxides' gaps may be further off.", "relaxation_energies": "Missed. 20 were too large by 0.17 eV on average (53% of the measured mean), as an offset and not a factor, and the other hybrids' were larger still. In GaN about 0.07 eV of that comes from how the measured ones are defined. Changes within a host were good to 28%, and those over 0.1 eV had the right sign in 96% of pairs. Ten phonon energies were 37% too low, largely as they leave out the ions beyond the cell.", "light": "Missed. All 16 energies were too low, by 0.45 eV on average (17%; DD-r²SCAN's missed by 12% and HISS's by 11%) and by up to 1.3 in ZnO, though changes over 0.2 eV within a host all had the right sign. Ten widths in GaN were within 11% on average, but their order was unreliable.", "cross_sections": "Missed badly. 30 of 44 got a value. The 16 that release under three times their relaxation energy were off by a median factor of 10, and by up to 10⁵. The other 14 were off by a median factor of about 6,000, and by up to 10¹⁰ or more, nearly all too low, as were all 7 at attractive centres.", "barriers": "Missed. The cross-sections' own had a value for only 11, which missed by 0.02 eV on average, or as much as their size. Of the 16 classical barriers on the curves, 8 were under 0.1 eV, and the rest were 0.12 to 2.3 eV. So a high barrier or a small cross-section here doesn't show that the real capture is slow."}, "known_error": "A random sample, of 69 levels of 25 defects, was repeated in HSE06 in a cell about twice as large, at one k-point. In gaps over 2 eV the levels moved by 0.3% of the gap on average, the relaxation energies by 1.5% of their mean and the barriers by 5% of theirs. In narrower gaps those were 1.3%, 7% and 27%, the last mostly in a few cases. Cross-sections typically moved under twofold, but at worst by over 10⁵ (in Ge). By the later, fuller set of those repeats, about one in nine distances between the minima, and one in seven Huang–Rhys factors, moved by 10% or more. Searching 26 crossings in all coordinates changed their barriers by about 20% of their mean, and lowered 5 by over 0.1 eV. In a small cell, VASP's HSE06 repeated 172 sums of the two relaxation energies to 0.3% of their mean in the wider gaps, and to 0.5% in the narrower. In one more it ended in another electronic state, and was 55% higher. A barrier that rests on an extended curve is rough. Searching 61 defects again, with three times the random moves, found a lower state at 7 of their 183 stable charges (4%).", "definitions": "Q is the mass-weighted distance along the straight line from the higher charge's minimum (x = 0) to the lower's (x = 1). A charge's relaxation energy is its energy at the other's structure above its own minimum. Its phonon energy is from the cell's curvature along Q about that minimum, and its Huang–Rhys factor counts the phonons in its relaxation. A barrier on the curves is the least classical energy at which the two states meet, with the carrier at its band's edge. Tunnelling or a crossing off the line can make a real activation energy far lower, and a repulsive centre's field adds to it. Marcus's is (released − λ)²/4λ, for the mean relaxation energy λ, where the two are within twofold. A capture is inverted if it releases more than the final charge's relaxation energy. Light's energies are vertical ones, between the level and that band's edge. They're given where they lie in the gap and both charges keep the carrier on the defect, and don't show that it glows. A width is at half height, for a Gaussian. It takes one vibration along the line for all those in the cell, and so is narrower than they would give wherever soft and stiff ones both take part. A cross-section is for direct capture by many phonons alone, into one final structure, and is the coefficient over √(3kT/m), with the density-of-states mass. It leaves out capture through excited or hydrogen-like states, other vibrations, Auger capture and light, so a real one can be far larger. The carrier is taken to be in its band, though many oxides trap holes by themselves. A host's atom between the sites, with an empty site beside it, has sometimes just swung aside by about 1 Å, with its bonds whole. A small v is a vacancy.", "notes_with_values_in_HSE06_unless_they_name_another_method": ["In this host HSE06 traps a hole with no defect, about 0.24 eV from its band's edge. So a defect binds one only by as much as its level is deeper than that.", "Some of these results are doubtful; see the notes after them."], "band_gap_eV": {"HSE06": 4.21, "DD-r²SCAN": 5.54, "HISS": 5.39, "r²SCAN": 3.02}, "level_above_valence_band_eV": {"HSE06": 0.77, "DD-r²SCAN": 1.32, "HISS": 1.2, "r²SCAN": 0.29}, "distance_between_the_minima_u½Å": {"HSE06": 2.19, "DD-r²SCAN": 2.42, "HISS": 2.44, "r²SCAN": 1.58}, "longest_move_of_an_atom_Å": {"HSE06": 0.14, "DD-r²SCAN": 0.13, "HISS": 0.13, "r²SCAN": 0.12}, "part_of_each_relaxation_energy_from_ions_beyond_the_cell_eV": 0.3, "states": [{"charge": 3, "net_spin_μB": 4, "structure_in_HSE06": "One Fe lies on a 6-fold site of Ga, with 5 O at 1.90 to 2.09 Å and 1 S at 2.46 Å. One S lies 0.84 Å from a 3-fold site of O, with 1 O at 1.58 Å, 1 Ga at 2.35 Å and 1 Fe at 2.46 Å. Those two atoms are 2.46 Å apart. Of the host's other atoms, these have drawn apart: O–Ga from 1.94 to 2.84 Å.", "relaxation_energy_eV": {"HSE06": 0.87, "DD-r²SCAN": 1.0, "HISS": 1.03, "r²SCAN": 0.71}, "phonon_energy_meV": {"HSE06": 32, "DD-r²SCAN": 32, "HISS": 33, "r²SCAN": 38}, "Huang_Rhys_factor": {"HSE06": 21.0, "DD-r²SCAN": 25.0, "HISS": 26.0, "r²SCAN": 15.0}}, {"charge": 2, "net_spin_μB": 5, "structure_in_HSE06": "One Fe lies on a 6-fold site of Ga, with 5 O at 1.91 to 2.14 Å and 1 S at 2.39 Å. One S lies 0.73 Å from a 3-fold site of O, with 1 O at 1.67 Å, 1 Ga at 2.25 Å and 1 Fe at 2.39 Å. Those two atoms are 2.39 Å apart. Of the host's other atoms, these have drawn apart: O–Ga from 1.94 to 2.88 Å.", "relaxation_energy_eV": {"HSE06": 0.99, "DD-r²SCAN": 1.11, "HISS": 1.13, "r²SCAN": 0.78}, "phonon_energy_meV": {"HSE06": 35, "DD-r²SCAN": 35, "HISS": 35, "r²SCAN": 40}, "Huang_Rhys_factor": {"HSE06": 23.0, "DD-r²SCAN": 27.0, "HISS": 28.0, "r²SCAN": 16.0}}], "electron_capture": {"reaction": "Fe_Ga–S_O(+3) + e⁻ → Fe_Ga–S_O(+2)", "centre": "attractive", "energy_released_eV": {"HSE06": 3.44, "DD-r²SCAN": 4.22, "HISS": 4.19, "r²SCAN": 2.73}, "Marcus's_barrier_eV": {"HSE06": 1.69, "DD-r²SCAN": 2.38, "HISS": 2.24, "r²SCAN": 1.33}, "emitted_light_eV": {"HSE06": 2.45, "DD-r²SCAN": 3.11, "HISS": 3.06, "r²SCAN": 1.95}, "its_width_at_0_K_eV": {"HSE06": 0.52, "DD-r²SCAN": 0.54, "HISS": 0.54, "r²SCAN": 0.5}, "absorbed_light_that_frees_the_carrier_eV": {"DD-r²SCAN": 5.21, "HISS": 5.22}, "doubts_on_the_cross_section": "In HSE06 the capture releases over three times its relaxation energy, where one vibration gives far too little, and other routes usually take over. An attractive centre often captures much faster through its hydrogen-like states.", "direct_multiphonon_cross_section_at_300_K_cm²": {"HSE06": "under 1e-24", "DD-r²SCAN": "under 1e-24", "HISS": "under 1e-24", "r²SCAN": 1.3e-23}, "in_HSE06": {"coupling_eV_per_u½Å": 0.014, "coupling_taken_at": "Fe_Ga–S_O(+2)", "Sommerfeld_factor_at_300_K": 23.0}}, "hole_capture": {"reaction": "Fe_Ga–S_O(+2) + h⁺ → Fe_Ga–S_O(+3)", "centre": "repulsive", "energy_released_eV": {"HSE06": 0.77, "DD-r²SCAN": 1.32, "HISS": 1.2, "r²SCAN": 0.29}, "barrier_on_the_curves_eV": {"HSE06": 0.0, "DD-r²SCAN": 0.03, "HISS": 0.01, "r²SCAN": 0.07}, "Marcus's_barrier_eV": {"HSE06": 0.01, "DD-r²SCAN": 0.02, "HISS": 0.0, "r²SCAN": 0.07}, "emitted_light_eV": {"DD-r²SCAN": 0.33, "HISS": 0.17}, "absorbed_light_that_frees_the_carrier_eV": {"HSE06": 1.76, "DD-r²SCAN": 2.43, "HISS": 2.33, "r²SCAN": 1.07}, "doubts_on_the_cross_section": "A point charge overstates the repulsion of so heavy or weakly screened a carrier.", "direct_multiphonon_cross_section_at_300_K_cm²": {"HSE06": 6e-24, "DD-r²SCAN": 3.8e-24, "HISS": 6.6e-24, "r²SCAN": "under 1e-24"}, "its_range_among_the_hybrids_in_decades": 0.2, "in_HSE06": {"coupling_eV_per_u½Å": 0.01, "coupling_taken_at": "Fe_Ga–S_O(+3)", "Sommerfeld_factor_at_300_K": 2.8e-09, "coefficient_at_300_K_cm³_per_s": 3.6e-17, "cross_section_cm²": {"150 K": "under 1e-24", "450 K": 8.3e-23}, "its_activation_energy_near_300_K_eV": 0.18}}, "agreement_between_methods": {"the_level_lies": {"in the gap's lower half": "HSE06, DD-r²SCAN, HISS and r²SCAN"}, "the_lower_barrier_on_the_curves_is": {"the hole's": "HSE06, DD-r²SCAN, HISS and r²SCAN"}, "the_electron's_capture_is": {"inverted": "HSE06, DD-r²SCAN, HISS and r²SCAN"}, "the_hole's_capture_is": {"not inverted": "HSE06 and r²SCAN", "inverted": "DD-r²SCAN and HISS"}, "range_of_λ_among_the_hybrids_as_percent_of_its_mean": 15}, "atoms_in_HSE06": {"orbital_that_takes_the_carrier": "By Löwdin's projections at x = 0.5 and one k-point, which can make like atoms differ, it has 52% on S1 (mostly p), 12% on O1 (mostly p), 8% on O7 (mostly p), 6% on O4 (mostly p) and 6% on Fe1 (mostly d), and 1% on the half of the atoms that is furthest from the defect.", "bonds_and_near_distances_that_change_most_Å_from_+3_to_+2": ["Ga3–O1 2.382 → 2.193", "Ga2–S1 2.907 → 2.754", "Ga1–S1 2.350 → 2.248", "O1–S1 1.577 → 1.668", "Ga4–O7 2.005 → 1.920", "Fe1–S1 2.460 → 2.386"], "columns": "atom | place at x = 0, in Å from the defect's middle | move to x = 1, in Å | moments at x = 0 and 1, in μB | Bader charges likewise", "nearest_atoms": ["Fe1 | -0.56 0.69 0.85 | 0.00 0.01 -0.04 | 4.05 4.17 | 1.89 1.88", "S1 | 0.56 -0.69 -0.85 | -0.10 -0.04 0.05 | -0.41 0.11 | 0.51 0.01", "O1 | 1.82 0.15 -1.27 | 0.02 -0.10 -0.04 | -0.13 0.01 | -1.26 -1.24", "O2 | -2.37 0.51 0.31 | -0.02 0.02 0.00 | 0.14 0.14 | -1.30 -1.31", "O3 | -0.66 2.09 2.16 | 0.02 0.02 0.00 | 0.13 0.12 | -1.31 -1.33", "O4 | -0.15 2.06 -0.45 | 0.00 0.07 0.00 | 0.10 0.15 | -1.28 -1.30", "O5 | 1.41 0.54 1.50 | 0.02 0.01 0.00 | 0.07 0.08 | -1.32 -1.33", "O6 | -0.65 -1.02 2.05 | 0.01 -0.01 0.01 | 0.08 0.08 | -1.33 -1.34", "Ga1 | -0.76 -0.97 -2.78 | 0.01 0.01 0.10 | -0.01 0.01 | 1.89 1.87", "O7 | 2.25 -2.50 -1.73 | 0.10 -0.10 -0.01 | -0.09 0.01 | -1.28 -1.33", "Ga2 | -0.54 -2.69 0.95 | 0.05 0.02 -0.04 | 0.00 0.00 | 2.00 2.00", "Ga3 | 2.71 -1.14 -3.06 | -0.05 0.00 0.10 | -0.01 0.00 | 2.04 2.05", "Ga4 | 2.61 -4.10 -2.88 | 0.03 -0.01 0.00 | 0.00 0.00 | 2.05 2.05"]}, "curves_in_HSE06": {"columns": "x | Q in u½Å | the cell's energy in eV above its own minimum, of Fe_Ga–S_O(+3) | of Fe_Ga–S_O(+2). Brackets mark a point that the curve leaves out, as one charge's electrons are changing their state there or before it, and a dash one that wasn't obtained.", "points": ["-2.07 | -4.54 | 2.591 | (5.792)", "-1.52 | -3.33 | 1.398 | 4.188", "-1.00 | -2.19 | 0.602 | 2.694", "-0.49 | -1.07 | 0.143 | 1.519", "0.00 | 0.00 | 0.000 | 0.694", "0.25 | 0.55 | 0.037 | 0.393", "0.50 | 1.09 | 0.146 | 0.176", "0.75 | 1.64 | 0.324 | 0.044", "1.00 | 2.19 | 0.570 | 0.000", "1.45 | 3.16 | 1.162 | 0.143", "1.91 | 4.18 | (1.900) | 0.606", "2.37 | 5.19 | – | 1.409", "2.85 | 6.23 | – | 2.614"]}, "host_crystal": {"primitive_cell_Å": ["0.0000 3.0398 0.0000", "-1.3888 0.0000 5.6410", "6.1283 -1.5199 0.0022"], "supercell_matrix": [[-2, -2, -1], [-4, 1, 0], [1, -1, -2]], "nearest_image_Å": 12.6, "means_over_directions_in_r²SCAN": {"optical_permittivity": 3.78, "static_permittivity": 11.0, "mean_longitudinal_optical_phonon_meV": 80}, "masses_of_one_band_and_valley_in_HSE06": {"electron": {"density_of_states": 0.27, "harmonic_mean": 0.27}, "hole": {"density_of_states": 3.7, "harmonic_mean": 3.6}}}, "notes_on_the_results": {"notes_with_values_in_HSE06_unless_they_name_another_method": ["Fe_Ga–S_O(+3) is never the lowest charge (a negative U), by at least 0.47 eV: +4 and +2 are equal at 1.20 eV from the valence band's edge, though their lowest states and its own aren't all on one kind of site.", "In r²SCAN the search's lowest Fe_Ga–S_O(+3) had a net spin of 2 μB, but that method's values here are at HSE06's spin.", "Fe_Ga–S_O(+3) has opposed moments, and may be a broken-symmetry stand-in for its true spin state.", "This Fe_Ga–S_O(+2) lies 0.04 eV above the lowest that was found at that charge. The level between the two charges' lowest states is at 0.73 eV from the valence band's edge."]}, "run_times": ["HSE06 relaxation and search for lower electronic states in our DFT code, 3 runs (170 atoms): 35 to 43 s each on one H100.", "HSE06 in our DFT code: both charges' relaxations, the points of both curves, and the searches for lower electronic states (170 atoms): 262 s on one H100.", "HSE06 relaxation of the perfect supercell, and band edges in the primitive cell, in our DFT code (170 atoms): 19 s on one H200.", "HSE06 electron–phonon couplings with the band edges in our DFT code (170 atoms): 226 s on one H100.", "DD-r²SCAN in our DFT code: both charges' relaxations, the points of both curves, and the searches for lower electronic states (170 atoms): 360 s on one H100.", "DD-r²SCAN relaxation of the perfect supercell, and band edges in the primitive cell, in our DFT code (170 atoms): 17 s on one H200.", "HISS in our DFT code: both charges' relaxations, the points of both curves, and the searches for lower electronic states (170 atoms): 391 s on one H100.", "HISS relaxation of the perfect supercell, and band edges in the primitive cell, in our DFT code (170 atoms): 51 s on one H200.", "r²SCAN in our DFT code: both charges' relaxations, the points of both curves, and the searches for lower electronic states (170 atoms): 1,427 s on 32 vCPUs (Intel Xeon 6975P-C).", "r²SCAN relaxation of the perfect supercell, and band edges in the primitive cell, in our DFT code (170 atoms): 20 s on 32 vCPUs (AMD EPYC)."]}